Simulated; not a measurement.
{"formula": "Tl2Ca2US6", "space_group": "C2/m", "property": "orbital make-up of the electronic states", "method": {"name": "r²SCAN+rVV10, with Löwdin's projections of the states", "program": "our DFT code", "known_error": "In our tests on 61 crystals, our DFT code and VASP agreed within 0.05 eV on a centre and 1 point on a share nine times in ten, but another choice of orbitals often changes a share by 10 to 60% of itself, and typically moves a centre by 0.1 eV, or by 0.3 for an early metal's d and 0.7 for a metal's p."}, "notes": ["Our DFT code projects the states on free atoms' orbitals, made orthogonal by Löwdin's method, and our own script averages over energy, so counts and shares are approximate.", "A shell's centre is the mean energy of the middle 80% of its filled states, over all its element's atoms, and its marks are the means around their 10% and 90% points. Its count includes its share of the bonds, so a formally empty shell has one too.", "Energies are from the valence-band top, and states are counted down to −12 eV, or −17 for Tl 6s, Tl 6p, U 6d and S 3p. A shell may have gaps between its marks, so its centre is a mean and needn't be a level. Weight in a distant band can pull a mark far out, and the centre too.", "In reality the 5f states of U are much changed by spin–orbit coupling and by correlation, which are left out, so their figures are only a rough guide.", "The shares of the highest filled and the lowest empty state are means over any states that are degenerate with them. Those within 0.3 eV can differ, since a flatter band nearby can outweigh that state.", "The rest of the states lies in shells that aren't named, such as most elements' outer s, or in no orbital, as between the atoms. Most metals' empty p shells aren't projected on, so their neighbours' counts and shares take in part of that weight.", "The empty d shell of Ca is projected on for the shares, and not for the counts.", "The d shells of Ca and U are wide enough to take in part of the neighbours' states, so their weight in the filled states can be too high.", "These states are calculated without spin–orbit coupling, which would split Tl 6p.", "The remaining notes are on the crystal's structure and ground state.", "Without spin–orbit coupling, a narrow gap in r²SCAN+rVV10 of a compound of Sb, Te, Hg or Tl can be too wide as well as too narrow.", "With spin–orbit coupling a gap in r²SCAN+rVV10 is usually too narrow, so it needn't be nearer the real one than the gap without."], "structure": {"cell": {"a": 6.944, "b": 11.933, "c": 7.691, "beta": 108.1}, "sites": [["Tl", "4g", 0, 0.1724, 0], ["Ca", "4h", 0, 0.334, 0.5], ["U", "2c", 0, 0, 0.5], ["S", "4i", 0.2321, 0, 0.2963], ["S", "8j", 0.2201, 0.1525, 0.6988]], "relaxed_in": "r²SCAN+rVV10", "starting_structure": "a calculated one from the Alexandria database"}, "values": {"filled_shells": {"Tl 6s": {"electrons_per_atom": 1.9, "centre_eV": -3.57, "lower_mark_eV": -5.0, "upper_mark_eV": -0.4}, "Tl 6p": {"electrons_per_atom": 0.9, "centre_eV": null, "lower_mark_eV": null, "upper_mark_eV": -1.1}, "U 6d": {"electrons_per_atom": 2.9, "centre_eV": null, "lower_mark_eV": null, "upper_mark_eV": -1.4}, "U 5f": {"electrons_per_atom": 2.8, "centre_eV": -1.04, "lower_mark_eV": -2.2, "upper_mark_eV": -0.3}, "S 3p": {"electrons_per_atom": 4.7, "centre_eV": -1.58, "lower_mark_eV": -3.1, "upper_mark_eV": -0.6}}, "shares_within_0.3_eV_of_the_valence_band_top_percent": {"S 3p": 57, "U 5f": 19, "Tl 6s": 17, "Ca 3d": 2, "U 6d": 1, "Tl 6p": 1, "the rest": 3}, "shares_within_0.3_eV_of_the_conduction_band_bottom_percent": {"U 5f": 98, "Ca 3d": 1}, "shares_of_the_highest_filled_state_percent": {"S 3p": 69, "Tl 6s": 15, "U 5f": 11, "U 6d": 2, "the rest": 3}, "shares_of_the_lowest_empty_state_percent": {"U 5f": 97, "Ca 3d": 1, "Tl 6p": 1}}, "ground_state": {"method": "r²SCAN+rVV10", "program": "our DFT code", "energy_above_hull_meV_per_atom": 60, "magnetic_order": "none"}, "notes_on_the_results": {"notes": ["Part of Tl 6p lies far down, among the s bands, which pull its lower mark down to −11.3 eV, and can pull its centre too, which comes out at −3.83 eV, so neither is given as a value.", "Part of U 6d lies far down, among the s bands, which pull its lower mark down to −11.6 eV, and can pull its centre too, which comes out at −4.27 eV, so neither is given as a value."]}, "run_times": {"this_property": ["Our DFT code, r²SCAN+rVV10 single point with density of states, 2 runs (11 atoms, 100 k-points, 800-point k-mesh for the density of states): 27 to 29 s each on 16 vCPUs (AMD EPYC).", "Of these, the runs added for the analysis of the shells (methods run: r²SCAN+rVV10) used 7.2 vCPU-minutes.", "Of these, the runs added for the analysis of the band edges (methods run: r²SCAN+rVV10) used 7.7 vCPU-minutes.", "A calculation may also rest on runs that weren't added for it."]}}